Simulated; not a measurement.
{"formula": "CsKGa2H8", "space_group": "R-3", "property": "effective masses", "method": {"name": "r²SCAN without spin–orbit coupling or phonons, as the bare bands' conductivity masses, averaged over each edge's carriers at 300 K", "program": "The DFT code and BoltzTraP2 26.3.1", "known_error": "We have no test on bands as narrow as its holes', whose masses depend strongly on the functional, and whose real carriers often hop as small polarons, while in our tests the electrons' masses of 12 semiconductors were 8% off HSE06's."}, "notes": ["A carrier's mass is the harmonic mean over directions.", "The distance to the next band is the least at one k-point, among the states within 0.1 eV of the edge.", "Spin–orbit coupling splits a degenerate valence top, and can make the holes' density-of-states mass lighter.", "Coordinates of k are in the reciprocal axes of the conventional cell.", "The remaining notes are on the crystal's structure and ground state.", "The gap in r²SCAN is typically 20 to 30% too narrow, by our tests."], "values": {"electron_mass_mₑ": 0.64, "electron_masses_by_direction_mₑ": {"in the ab plane": 0.64, "along c": 0.66}, "electron_density_of_states_mass_mₑ": 1.5, "effective_density_of_conduction_states_at_300_K_per_cm3": 4.8e+19, "conduction_bottom_at": "zone-boundary point k = (0, 0.5, 1)", "distance_to_the_next_conduction_band_eV": 0.87, "hole_mass_mₑ": 3.8, "hole_masses_by_direction_mₑ": {"in the ab plane": 3.3, "along c": 5.4}, "hole_density_of_states_mass_mₑ": 5.7, "effective_density_of_valence_states_at_300_K_per_cm3": 3.5e+20, "valence_top_at": "Γ", "distance_to_the_next_valence_band_eV": 0.0}, "structure": {"cell": {"a": 5.467, "c": 25.58}, "sites": [["Cs", "3a", 0, 0, 0], ["K", "3b", 0, 0, 0.5], ["Ga", "6c", 0, 0, 0.2475], ["H", "6c", 0, 0, 0.3097], ["H", "18f", 0.0333, 0.428, 0.4389]], "relaxed_in": "r²SCAN", "starting_structure": "a calculated one from the Alexandria database"}, "ground_state": {"method": "r²SCAN", "program": "dft", "energy_above_hull_meV_per_atom": 14, "magnetic_order": "none"}, "notes_on_the_results": {"notes": ["Two bands meet at the valence top, to within 5 meV."]}, "run_times": {"this_property": ["r²SCAN single point with band energies, 2 runs (12 atoms, 49 k-points): 11 s (bands at 46 k-points) and 11 s (bands at 14 k-points) on 4 vCPUs (Intel Xeon).", "r²SCAN single point with band energies, 4 runs (12 atoms, 49 k-points): from 5 s (bands at 320 k-points) to 13 s (bands at 294 k-points) on 16 vCPUs, summing to 39 s.", "BoltzTraP2, band interpolation and Boltzmann transport (12 atoms, 6 bands, 577 irreducible k-points): 32 s on 4 vCPUs (AMD EPYC).", "Together these used 14 vCPU-minutes."]}}